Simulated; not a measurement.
{"formula": "SmEuCuS3", "space_group": "Pnma", "property": "band gap", "method": {"name": "HSE06, without phonons or spin–orbit coupling", "program": "our DFT code", "known_error": "In our tests on three rock-salt chalcogenides of divalent europium, HSE06's gap was 1 to 1.5 eV narrower than the measured one, and we have no test on its other compounds."}, "notes": ["With divalent europium this gap depends on the code: VASP's is usually about 0.3 eV narrower than our DFT code's.", "Real 4f levels can lie within the gap, and absorb light below it.", "HSE06 with spin–orbit coupling isn't set up here for magnets.", "The remaining notes are on the crystal's structure and ground state.", "Sm is calculated as trivalent, with its 4f electrons held in the core, so their moment and levels are left out. Its PAW file is pslibrary's, regenerated with an added f projector that was set by agreement with VASP.", "r²SCAN can make the volume of a compound of divalent Eu 5% too small. Sm's empty 4f level may really lie below the conduction band, and narrow the gap.", "r²SCAN puts europium's filled 4f states too high, so the real gap may be much wider than r²SCAN's.", "r²SCAN can choose the wrong magnetic order, or give one to a crystal that really has none."], "caution": "The crystal's structure or ground state is in some doubt; see the notes after the results.", "structure": {"cell": {"a": 10.481, "b": 3.941, "c": 12.754}, "sites": [["Sm", "4c", 0.0206, 0.25, 0.2344], ["Eu", "4c", 0.2889, 0.25, 0.9985], ["Cu", "4c", 0.2295, 0.25, 0.725], ["S", "4c", 0.0491, 0.25, 0.6182], ["S", "4c", 0.263, 0.25, 0.3291], ["S", "4c", 0.3914, 0.25, 0.601]], "relaxed_in": "r²SCAN", "starting_structure": "a calculated one from the Materials Project"}, "values": {"band_gap_eV": 1.38, "gap_type": "direct", "valence_top_at": "Γ", "conduction_bottom_at": "Γ", "least_direct_gap_eV": 1.38, "band_gap_with_spin_orbit_eV": null}, "ground_state": {"method": "r²SCAN", "program": "our DFT code", "energy_above_hull_meV_per_atom": 0, "band_gap_eV": 0.13, "magnetic_order_without_the_4f_moments_of_Sm": "antiferromagnetic", "kind_of_order_is_decided_in_this_method": false}, "notes_on_the_results": {"notes": ["The remaining notes are on the crystal's structure and ground state.", "Learned potentials relaxed some other structures of this formula and put them higher, and DFT didn't calculate them, so one may still be lower.", "The magnetic order is undecided, since the lowest states are too close to rank with confidence."]}, "run_times": {"this_property": ["Our DFT code, HSE06 single point with band energies (24 atoms, 12 k-points, bands at 5 k-points, spin-polarised): 15 min on 16 vCPUs (AMD EPYC)."]}}